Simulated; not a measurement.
{"formula": "YScWO6", "space_group": "P-31c", "property": "Seebeck coefficient against doping and temperature", "of": {"carriers": "electrons"}, "method": {"name": "Boltzmann equation at a constant relaxation time, on r²SCAN's bands with spin–orbit coupling", "program": "The DFT code and BoltzTraP2 26.3.1", "known_error": "In our only tests with gaps over 1 eV in r²SCAN, on three oxides and TiCoSb, whose gaps reach 2.2 eV, it fell short of all 14 measured coefficients, typically by a third. Our checks add no k-points between the lines that a note describes, so a value can occasionally be off by several times what they show, above all where many bands cross near an edge, as in a supercell."}, "notes": ["Each mass is that of one parabolic band with as many electrons and the same conductivity or Seebeck coefficient.", "The values without an axis are for grains of all orientations side by side.", "While one sign of carrier conducts, the coefficient depends on how the relaxation time changes with energy, and not on its length. The second set of values has scattering in proportion to the density of states, which in doped crystals missed measurements by more, nearly always falling short, and sometimes had the wrong sign.", "Doping only moves the Fermi level in the static crystal's bands, which is crude at 10²¹ per cm³. Phonon drag and polarons are left out, and whether the crystal can be so doped or so heated isn't calculated.", "The remaining notes are on the crystal's structure and ground state.", "In a wide-gap oxide of Ti, V, Nb, Ta, Mo or W, the gap in r²SCAN is typically 0 to 15% below the measured edge of absorption, by our tests.", "With spin–orbit coupling a gap in r²SCAN is usually too narrow, so it needn't be nearer the real one than the gap without."], "caution": "Some of these results are doubtful; see the notes after them.", "structure": {"cell": {"a": 5.259, "c": 9.581}, "sites": [["Y", "2b", 0, 0, 0], ["Sc", "2c", "1/3", "2/3", 0.25], ["W", "2d", "2/3", "1/3", 0.25], ["O", "12i", 0.0248, 0.3685, 0.6385]], "relaxed_in": "r²SCAN", "starting_structure": "a calculated one from the Alexandria database"}, "values": {"net_doping_per_cm3": [1e+18, 1e+19, 1e+20, 1e+21], "seebeck_coefficient_microvolt_per_K": {"300 K": [-689, -492, -304, -151], "600 K": [-793, -594, -397, -204], "900 K": [-828, -629, -431, -233]}, "seebeck_coefficient_with_scattering_by_density_of_states_microvolt_per_K": {"300 K": [-557, -360, -170, -31], "600 K": [-701, -503, -307, -129], "900 K": [-766, -568, -370, -180]}, "seebeck_coefficient_by_axis_microvolt_per_K": {"a": {"300 K": [-696, -499, -312, -158], "600 K": [-796, -597, -400, -205], "900 K": [-827, -629, -431, -232]}, "c": {"300 K": [-679, -482, -294, -140], "600 K": [-788, -590, -392, -201], "900 K": [-828, -630, -432, -235]}}, "conductivity_over_relaxation_time_1e18_per_ohm_m_s": {"300 K": [0.0067, 0.067, 0.63, 4.6], "600 K": [0.0035, 0.035, 0.34, 3.0], "900 K": [0.0025, 0.024, 0.24, 2.3]}, "conductivity_over_relaxation_time_by_axis_1e18_per_ohm_m_s": {"a": {"300 K": [0.0058, 0.058, 0.55, 4.2], "600 K": [0.0032, 0.032, 0.31, 2.8], "900 K": [0.0023, 0.022, 0.22, 2.1]}, "c": {"300 K": [0.0084, 0.084, 0.78, 5.5], "600 K": [0.0041, 0.041, 0.4, 3.5], "900 K": [0.0029, 0.028, 0.28, 2.6]}}, "fermi_level_above_the_conduction_band_bottom_eV": {"300 K": [-0.13, -0.07, -0.01, 0.06], "600 K": [-0.36, -0.24, -0.12, 0.01], "900 K": [-0.6, -0.42, -0.24, -0.05]}, "conductivity_mass_in_electron_masses": {"300 K": [4.2, 4.2, 4.5, 6.1], "600 K": [8.1, 8.1, 8.3, 9.3], "900 K": [12, 12, 12, 12]}, "seebeck_mass_in_electron_masses": {"300 K": [4.5, 4.6, 4.9, 6.1], "600 K": [5.1, 5.1, 5.1, 5.0], "900 K": [4.4, 4.4, 4.4, 4.2]}, "highest_power_factor_over_relaxation_time_1e10_W_per_m_K2_s": {"300 K": 10, "600 K": 13, "900 K": 12}, "doping_at_that_power_factor_per_cm3": {"300 K": 9e+20, "600 K": 1e+21, "900 K": 1e+21}, "seebeck_coefficient_at_that_power_factor_microvolt_per_K": {"300 K": -158, "600 K": -204, "900 K": -233}, "gap_of_these_bands_eV": 3.65}, "ground_state": {"method": "r²SCAN", "program": "dft", "energy_above_hull_meV_per_atom": 33, "magnetic_order": "none"}, "notes_on_the_results": {"notes": ["The bands have a gap of 3.65 eV, against a gap of 3.77 eV without spin–orbit coupling.", "Within 0.3 eV of their bottom, the conduction bands have minima at Γ (one valley), at M (3 valleys, 0.06 eV higher) and at Γ (one valley, 0.12 eV higher). Valleys with a barrier of under 15 meV between them count as one. Where two bands cross, the interpolation can make the crossing look like a valley.", "The sums count the calculated bands' states within 1.2 eV of the band edges, with BoltzTraP2's limit on the Fermi function's argument (fd._FD_XMAX) set to 60. For the second set, our script finds the mean squared velocity at each energy in bins of 0.005 meV, on up to eight randomly shifted k-meshes.", "BoltzTraP2 interpolated the bands from 312 k-points that symmetry leaves distinct, and misses further points near the edges by about 1 meV. The crystal's lattice planes lie up to 9.6 Å apart, so each k-point near a band edge was put on a line of 16 across the zone, at right angles to those planes. As a check, the sums were repeated with lines of half as many, and with a Fourier series that is smoother from one line to the next, each time with other random shifts. That changes the given tables of Seebeck coefficients and conductivities by 2% or less, with a coefficient's size taken as at least 86 μV/K and at most 500.", "The highest power factor is sought among the dopings of 10¹⁷ to 10²¹ per cm³ that give the coefficient the carriers' own sign, and leave the Fermi level within 0.5 eV of the gap. At 600 and 900 K it is still rising at one of those limits."]}, "run_times": {"this_property": ["r²SCAN+SOC single point with band energies, 2 runs (18 atoms, 48 k-points): 16 s (bands at 28 k-points) and 30 s (bands at 99 k-points) on 16 vCPUs (Intel Xeon).", "r²SCAN+SOC single point with band energies (18 atoms, 48 k-points, bands at 223 k-points): 65 s on 16 vCPUs (Intel Xeon).", "BoltzTraP2, band interpolation and Boltzmann transport, 3 runs (18 atoms, 19 bands): from 28 s (160 irreducible k-points) to 33 s (312 irreducible k-points) on 4 vCPUs (AMD EPYC), summing to 91 s.", "BoltzTraP2, band interpolation and search for valleys (18 atoms, 19 bands, 95 irreducible k-points): 2 s on 4 vCPUs (AMD EPYC).", "Together these used 36 vCPU-minutes."]}}